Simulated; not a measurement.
{"formula": "PdSnGe", "space_group": "F-43m", "property": "Mössbauer parameters", "of": {"nucleus": "119Sn"}, "method": {"name": "r²SCAN", "program": "dft", "known_error": "In our tests its isomer shifts missed 27 measured ones by 0.12 mm/s on average, and its splittings were typically a quarter off, and too large for tin(II)."}, "notes": ["The parameters are for atoms at rest. Velocities are for the γ ray of 23.87 keV.", "The isomer shift is against CaSnO₃ or SnO₂, from the density at the nucleus by a straight line that is fitted to the measured shifts of 27 sites. How well it ranks similar crystals hasn't been tested.", "The values leave out spin–orbit coupling."], "structure": {"cell": {"a": 6.26}, "sites": [["Pd", "4a", 0, 0, 0], ["Sn", "4c", 0.25, 0.25, 0.25], ["Ge", "4d", 0.75, 0.75, 0.75]], "relaxed_in": "r²SCAN", "starting_structure": "a calculated one from the Alexandria database"}, "values": {"sites": {"Sn": {"isomer_shift_mm_per_s": 2.13, "quadrupole_splitting_mm_per_s": 0}}}, "ground_state": {"method": "r²SCAN", "program": "dft", "energy_above_hull_meV_per_atom": 124, "magnetic_order": "none"}, "notes_on_the_results": {"notes": ["By Löwdin's projections, Sn's valence shell holds 1.45 s and 2.39 p electrons. These counts move charge from anions to cations, so they compare only between sites with like neighbours, and to about 0.03 electron. In a few test crystals an s electron was worth about +3.6 mm/s of shift, and a p electron −0.4."]}, "run_times": {"this_property": ["r²SCAN single point with electric field gradients, 2 runs (3 atoms): 11 s (19×19×19 k-mesh) and 20 s (25×25×25 k-mesh) on 4 vCPUs (AMD EPYC).", "r²SCAN single point (3 atoms, 15×15×15 k-mesh): 11 s on 4 vCPUs (AMD EPYC).", "Together these used 2.8 vCPU-minutes."]}}